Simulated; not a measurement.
{"material": "amorphous SiO₂/largely crystalline HfO₂ with an oxide layer of 75% Ga and 25% Ba", "family": "dipole layers between amorphous silica and largely crystalline hafnia", "design": {"dopant": "Ga", "codopant": "Ba", "share": 25}, "added_cations_1e14_per_cm2": {"Ba": 1.81, "Ga": 5.44}, "method": "Learned potentials made this structure. NEP89 quenched the two films, and PET-MAD relaxed them, and then, with every mass set to 25 u, melted the middle of the stack at 5000 K, held it at 3200 K for 4.5 ps, cooled it to 1400 K in 9 ps and then to 100 K, and relaxed it. r²SCAN at 500 eV (PAW, Γ point, dipole correction) then relaxed it for up to 12 steps, towards 0.12 eV/Å. Atoms tagged 0 stayed where the potentials put them, and those tagged 2 moved as one body. The undoped stacks' and crystalline oxides' values were calculated beforehand in the DFT code, with the same PAW files. A threshold shift is the vacuum step of a blank, which is the same stack with a layer of HfO₂, less this stack's.", "check_against_measurements": "This method missed its check: for six elements, differences between mean shifts were 0.32 V off, where 0.25 was allowed and predicting no change gives 0.44. That supports a large change's direction, and not its size. The other quantities are unchecked. No measured shift was compared for Ba. No measured shift was compared for Ga.", "limits": "There is no silicon channel, gate metal or fixed charge, and the layer was put at the interface by hand. The potentials have no explicit long-range electrostatics. PET-MAD's energies favour large dipoles more than r²SCAN's do, so it probably exaggerates differences between layers. The slab's free faces can set its gap. The melt's height is fixed by an assumed volume for each oxide, which the added thickness mostly repeats.", "note": "This is one small glass. Its step scatters from glass to glass by 0.6 to 1.2 V, depending on the layer, so only the mean of many is a prediction. A state's shares are as the DFT code divides it among the atoms, and another division would give other shares.", "zero_of_the_shifts": "The blank only adds HfO₂ to HfO₂, which should shift nothing, yet its vacuum step lies 0.26 ± 0.05 V from that of the stack with no layer, for an unknown cause. So the zero of these shifts is unsure by about that much, and those from the blank were mostly more negative than the measured ones.", "threshold_shift_of_all_cells_V": {"mean": -0.39, "standard_error": 0.079, "cells": 128, "mean_from_the_stack_with_no_layer": -0.126}, "r2SCAN": {"vacuum_step_hafnia_less_silica_eV": -1.483, "slab_gap_eV": 4.231, "highest_filled_state_shares": {"O": 0.95, "Si": 0.04, "Hf": 0.0, "Ba": 0.01, "Ga": 0.0}, "lowest_empty_state_shares": {"O": 0.46, "Si": 0.01, "Hf": 0.48, "Ba": 0.01, "Ga": 0.05}, "threshold_shift_V": -0.139, "largest_force_left_eV_per_angstrom": 0.098, "dopants": {"Ba": {"effective_coordination_number": 5.91, "oxygen_bond_angstrom": 2.772, "share_of_its_oxygens_on_Si": 0.54, "share_of_its_oxygens_on_Hf": 0.38}, "Ga": {"effective_coordination_number": 3.83, "oxygen_bond_angstrom": 1.837, "share_of_its_oxygens_on_Si": 0.45, "share_of_its_oxygens_on_Hf": 0.55}}, "Si_O_Si_bridges": 41, "oxygens_on_one_Si": 14, "O_O_bonds": 0}, "structure_from_the_learned_potentials": {"cell_angstrom": [10.5, 10.5, 29.0], "elements": "O Si O Si O O O Si Si Si Si O O O O O O O Si O O O O O O O O Si Si O O O Si Si Si Si O O O O O Si O Si Si O O Si O O O Si Si Si O O Si O O O O O O O O O O Si Si O O Si O O O O Hf O Hf O Hf O O O O O O O Hf O O O O Hf O Hf Hf Hf Hf Hf O O O O O O O O Hf Hf O O O O O O O O Hf Hf O O Hf O Hf O O Hf O Hf O Hf O O Hf O Hf O Hf Hf O Hf O O Ba Ga O Ga O O O O O O O O O Ga Ga Ga O Ga Ba", "tags": "1110001101110111100011001101110100101100111100011110000000010000010000011221121111111212211212212211222212111121112221121222222221121121221211221111111111111111111", "positions_angstrom": [[8.485, 6.39, 12.028], [5.807, 1.932, 14.581], [6.777, 2.289, 10.33], [8.991, 2.382, 6.462], [5.299, 9.043, 7.361], [9.316, 6.219, 5.376], [2.064, 1.144, 14.219], [9.657, 1.338, 11.409], [4.609, 7.704, 7.944], [3.064, 5.675, 13.233], [7.036, 2.572, 11.919], [3.05, 1.72, 10.807], [9.418, 9.768, 7.723], [0.343, 2.359, 11.408], [7.272, 5.213, 9.928], [3.415, 6.675, 11.907], [4.268, 5.217, 9.742], [3.86, 3.095, 8.249], [1.38, 1.75, 6.821], [6.755, 5.609, 5.368], [2.831, 4.182, 12.644], [4.553, 7.733, 9.596], [10.026, 8.776, 5.375], [5.055, 3.831, 6.109], [7.078, 4.16, 12.289], [8.958, 1.021, 9.944], [8.08, 2.36, 7.816], [4.485, 6.505, 10.692], [10.017, 6.228, 11.413], [10.189, 8.843, 9.915], [10.437, 7.407, 7.573], [8.421, 1.85, 12.355], [5.292, 5.45, 6.042], [2.692, 6.386, 6.393], [2.6, 0.839, 9.579], [8.342, 5.941, 9.002], [5.859, 6.494, 11.59], [9.788, 5.92, 9.831], [0.071, 2.704, 6.734], [8.96, 0.892, 5.757], [1.881, 4.219, 9.725], [1.615, 10.265, 14.961], [0.294, 5.067, 12.126], [0.54, 9.302, 11.144], [9.948, 10.167, 6.225], [8.339, 5.241, 7.561], [8.464, 3.611, 5.543], [7.621, 1.488, 9.133], [10.2, 10.385, 11.994], [1.727, 9.209, 13.755], [4.979, 0.556, 14.891], [4.161, 2.634, 6.727], [5.199, 0.071, 7.876], [8.218, 5.172, 5.942], [0.951, 0.298, 6.222], [2.693, 2.35, 6.055], [10.4, 7.28, 5.943], [2.547, 5.174, 7.486], [3.906, 0.121, 8.854], [1.894, 9.951, 10.482], [8.208, 7.57, 8.842], [5.4, 6.366, 7.409], [3.919, 6.022, 5.358], [6.625, 0.3, 8.583], [1.715, 1.569, 8.384], [5.884, 1.957, 12.919], [4.995, 1.237, 6.75], [9.597, 8.398, 8.573], [3.162, 4.442, 8.814], [3.12, 7.67, 7.287], [1.366, 6.71, 5.541], [7.167, 5.578, 11.509], [5.551, 5.922, 19.975], [1.838, 9.74, 23.637], [1.839, 6.242, 23.642], [9.82, 8.489, 17.669], [4.035, 4.576, 19.542], [1.836, 2.739, 23.638], [4.154, 0.962, 19.561], [8.094, 6.469, 19.361], [3.671, 4.448, 16.007], [2.554, 4.763, 17.953], [4.169, 5.573, 14.471], [5.011, 7.598, 17.999], [7.712, 4.4, 17.875], [4.243, 4.492, 21.628], [0.206, 9.682, 19.872], [9.492, 4.498, 21.627], [2.989, 7.99, 23.213], [8.107, 9.858, 19.661], [0.094, 6.251, 19.926], [9.496, 7.99, 21.628], [0.239, 10.223, 15.816], [2.985, 0.99, 23.21], [6.764, 0.992, 21.824], [8.828, 0.972, 15.93], [0.403, 9.74, 22.108], [5.654, 6.242, 22.112], [3.823, 8.173, 19.4], [9.134, 8.225, 19.577], [9.489, 0.996, 21.625], [1.518, 4.492, 21.823], [9.529, 9.744, 23.576], [9.527, 2.744, 23.578], [2.82, 10.097, 18.954], [9.531, 6.242, 23.584], [7.584, 6.886, 16.571], [8.07, 1.336, 17.739], [1.078, 9.644, 17.85], [9.15, 4.583, 19.466], [6.768, 4.493, 21.822], [0.251, 1.112, 18.06], [0.117, 2.822, 19.99], [8.082, 9.764, 15.478], [4.239, 0.991, 21.628], [7.09, 6.241, 23.641], [4.28, 9.743, 23.586], [2.878, 2.688, 19.544], [6.66, 2.739, 18.274], [8.234, 0.992, 23.21], [2.985, 6.293, 19.942], [4.28, 6.239, 23.581], [8.239, 7.991, 23.212], [1.523, 7.991, 21.822], [2.985, 4.489, 23.212], [7.087, 2.744, 23.639], [6.77, 7.99, 21.824], [5.65, 2.743, 22.112], [7.089, 9.74, 23.638], [9.238, 1.025, 19.518], [8.074, 2.758, 19.774], [5.651, 9.74, 22.113], [5.429, 2.771, 19.924], [5.072, 1.317, 17.764], [0.4, 2.742, 22.109], [5.143, 9.741, 20.019], [8.237, 4.492, 23.211], [1.514, 0.991, 21.821], [1.313, 2.926, 18.303], [0.402, 6.243, 22.112], [5.149, 4.492, 17.714], [6.486, 6.215, 18.081], [4.245, 7.997, 21.631], [4.277, 2.741, 23.58], [3.895, 0.005, 12.397], [8.74, 8.208, 16.064], [2.562, 2.218, 16.734], [1.521, 6.168, 18.751], [10.479, 4.468, 17.961], [7.279, 2.115, 15.22], [1.998, 7.838, 18.145], [9.824, 7.342, 14.868], [1.818, 4.267, 15.356], [2.646, 10.008, 16.245], [0.35, 7.741, 11.895], [10.119, 2.422, 15.351], [1.878, 6.408, 13.996], [3.911, 0.929, 16.356], [1.532, 3.742, 11.421], [0.715, 7.684, 13.818], [4.81, 3.01, 15.273], [1.4, 2.564, 15.125], [9.272, 4.893, 15.392]]}, "structure_after_r2SCAN": {"cell_angstrom": [10.5, 10.5, 29.0], "elements": "O Si O Si O O O Si Si Si Si O O O O O O O Si O O O O O O O O Si Si O O O Si Si Si Si O O O O O Si O Si Si O O Si O O O Si Si Si O O Si O O O O O O O O O O Si Si O O Si O O O O Hf O Hf O Hf O O O O O O O Hf O O O O Hf O Hf Hf Hf Hf Hf O O O O O O O O Hf Hf O O O O O O O O Hf Hf O O Hf O Hf O O Hf O Hf O Hf O O Hf O Hf O Hf Hf O Hf O O Ba Ga O Ga O O O O O O O O O Ga Ga Ga O Ga Ba", "tags": "1110001101110111100011001101110100101100111100011110000000010000010000011221121111111212211212212211222212111121112221121222222221121121221211221111111111111111111", "positions_angstrom": [[8.534, 6.386, 12.0], [5.964, 1.856, 14.463], [6.84, 2.317, 10.286], [8.991, 2.382, 6.462], [5.299, 9.043, 7.361], [9.316, 6.219, 5.376], [2.26, 1.072, 13.974], [9.697, 1.267, 11.346], [4.609, 7.704, 7.944], [3.129, 5.585, 13.176], [7.132, 2.576, 11.863], [3.045, 1.766, 10.775], [9.418, 9.768, 7.723], [0.386, 2.28, 11.287], [7.29, 5.196, 9.927], [3.426, 6.576, 11.851], [4.316, 5.185, 9.706], [3.86, 3.095, 8.249], [1.38, 1.75, 6.821], [6.755, 5.609, 5.368], [2.839, 4.084, 12.63], [4.572, 7.715, 9.596], [10.026, 8.776, 5.375], [5.055, 3.831, 6.109], [7.175, 4.147, 12.287], [8.964, 0.948, 9.905], [8.08, 2.36, 7.816], [4.522, 6.46, 10.664], [10.064, 6.171, 11.379], [10.258, 8.821, 9.885], [10.437, 7.407, 7.573], [8.496, 1.826, 12.302], [5.292, 5.45, 6.042], [2.692, 6.386, 6.393], [2.596, 0.849, 9.57], [8.342, 5.941, 9.002], [5.886, 6.456, 11.578], [9.798, 5.89, 9.804], [0.071, 2.704, 6.734], [8.96, 0.892, 5.757], [1.882, 4.269, 9.726], [1.797, 10.194, 14.702], [0.299, 4.99, 12.113], [0.612, 9.259, 11.123], [9.948, 10.167, 6.225], [8.339, 5.241, 7.561], [8.464, 3.611, 5.543], [7.643, 1.47, 9.11], [10.226, 10.324, 11.959], [1.869, 9.148, 13.476], [5.164, 0.461, 14.729], [4.161, 2.634, 6.727], [5.199, 0.071, 7.876], [8.218, 5.172, 5.942], [0.951, 0.298, 6.222], [2.693, 2.35, 6.055], [10.4, 7.28, 5.943], [2.547, 5.174, 7.486], [3.906, 0.121, 8.854], [1.936, 9.96, 10.452], [8.208, 7.57, 8.842], [5.4, 6.366, 7.409], [3.919, 6.022, 5.358], [6.625, 0.3, 8.583], [1.715, 1.569, 8.384], [5.972, 1.924, 12.806], [4.995, 1.237, 6.75], [9.597, 8.398, 8.573], [3.162, 4.442, 8.814], [3.12, 7.67, 7.287], [1.366, 6.71, 5.541], [7.215, 5.567, 11.506], [5.73, 5.899, 19.733], [2.01, 9.721, 23.386], [2.011, 6.223, 23.39], [9.961, 8.491, 17.42], [4.205, 4.551, 19.317], [2.008, 2.72, 23.386], [4.31, 0.95, 19.318], [8.268, 6.446, 19.108], [3.827, 4.363, 15.858], [2.709, 4.733, 17.761], [4.311, 5.481, 14.325], [5.149, 7.549, 17.754], [7.871, 4.367, 17.63], [4.415, 4.473, 21.376], [0.375, 9.671, 19.615], [9.665, 4.478, 21.375], [3.161, 7.972, 22.962], [8.271, 9.821, 19.454], [0.268, 6.219, 19.676], [9.668, 7.971, 21.377], [0.424, 10.161, 15.556], [3.157, 0.971, 22.959], [6.936, 0.974, 21.573], [9.034, 0.928, 15.726], [0.575, 9.721, 21.857], [5.826, 6.222, 21.861], [3.995, 8.159, 19.153], [9.298, 8.198, 19.335], [9.662, 0.977, 21.374], [1.69, 4.473, 21.572], [9.701, 9.725, 23.325], [9.699, 2.725, 23.326], [2.985, 10.106, 18.664], [9.703, 6.223, 23.332], [7.71, 6.885, 16.343], [8.228, 1.277, 17.522], [1.237, 9.618, 17.594], [9.31, 4.548, 19.21], [6.94, 4.474, 21.57], [0.364, 1.084, 17.762], [0.296, 2.781, 19.732], [8.244, 9.761, 15.219], [4.411, 0.972, 21.376], [7.262, 6.222, 23.389], [4.452, 9.724, 23.334], [3.044, 2.668, 19.286], [6.836, 2.695, 18.028], [8.407, 0.973, 22.958], [3.163, 6.282, 19.717], [4.452, 6.22, 23.33], [8.411, 7.972, 22.96], [1.695, 7.972, 21.57], [3.158, 4.47, 22.96], [7.259, 2.725, 23.387], [6.942, 7.971, 21.572], [5.822, 2.724, 21.86], [7.261, 9.721, 23.387], [9.395, 0.987, 19.273], [8.242, 2.73, 19.532], [5.823, 9.722, 21.861], [5.601, 2.748, 19.682], [5.253, 1.271, 17.538], [0.572, 2.723, 21.857], [5.291, 9.719, 19.768], [8.409, 4.473, 22.96], [1.686, 0.972, 21.57], [1.471, 2.886, 18.043], [0.574, 6.224, 21.86], [5.306, 4.46, 17.489], [6.646, 6.176, 17.843], [4.417, 7.978, 21.379], [4.449, 2.722, 23.329], [4.098, -0.013, 12.217], [8.859, 8.196, 15.833], [2.724, 2.092, 16.517], [1.704, 6.157, 18.528], [10.622, 4.404, 17.704], [7.437, 2.072, 15.078], [2.154, 7.825, 17.923], [9.937, 7.306, 14.67], [1.944, 4.174, 15.294], [2.82, 9.893, 15.974], [0.442, 7.66, 11.803], [10.292, 2.34, 15.015], [2.0, 6.343, 14.01], [4.071, 0.804, 16.173], [1.58, 3.643, 11.372], [0.867, 7.617, 13.686], [4.975, 2.937, 15.132], [1.583, 2.494, 14.865], [9.445, 4.829, 15.139]]}, "run_times": ["melt and quench of 2 cells with the learned potential PET-MAD, 64 runs (163 atoms): 2,168 to 7,586 s each on 4 vCPUs (AMD EPYC, Intel Xeon).", "r²SCAN relaxation, 128 runs (163 atoms): 116 to 710 s each on 16 vCPUs (AMD EPYC, Intel Xeon).", "HSE06 single point, 4 runs (163 atoms): 454 to 679 s each on 16 vCPUs (AMD EPYC)."]}